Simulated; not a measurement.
{"formula": "YCdIO6", "space_group": "P-31c", "property": "refractive index and optical absorption", "method": {"name": "r²SCAN by independent particles, moved to HSE06's gap, without excitons, local fields, phonons or spin–orbit coupling", "program": "dft", "known_error": "In our tests on 54 crystals with direct gaps over 1.2 eV, it missed the refractive index measured below the gap by 3% on average, while Abbe numbers were about a quarter too high, and absorption near the edge was often only half the measured."}, "notes": ["If p, d or f levels of I form a band edge, spin–orbit coupling mixes them, which can brighten a weak or forbidden transition, though not one that parity forbids, and can shrink the spread between polarisations.", "The onsets share the error of HSE06's gap. In our tests on 31 oxides and halides of Zn, Cd, Ga, In, Ge, Sn or Sb, HSE06's gap was nearly always narrower than the measured one, by 0.55 eV on average.", "The remaining notes are on the crystal's structure and ground state.", "The gap of an oxide of Zn, Cd, In or tetravalent Sn in r²SCAN is often half the real one."], "values": {"refractive_index_at_long_wavelengths": 1.91, "electronic_permittivity": 3.66, "refractive_index_at_589_nm": 1.95, "refractive_index_at_589_nm_by_polarisation": {"across c": 1.98, "along c": 1.9}, "birefringence_at_long_wavelengths": 0.079, "birefringence_at_589_nm": 0.079, "abbe_number": 33, "onset_of_direct_absorption_at_1_per_μm_eV": 3.99, "onset_above_band_gap_eV": 0.59, "onset_of_direct_absorption_at_10_per_μm_eV": 4.82, "direct_absorption_at_589_nm_per_μm": 0, "efficiency_of_an_ideal_solar_cell_0.5_μm_thick_by_direct_absorption_percent": 0.3}, "structure": {"cell": {"a": 5.559, "c": 9.057}, "sites": [["Y", "2c", "1/3", "2/3", 0.25], ["Cd", "2b", 0, 0, 0], ["I", "2d", "2/3", "1/3", 0.25], ["O", "12i", 0.0508, 0.3866, 0.6337]], "relaxed_in": "r²SCAN", "starting_structure": "a calculated one from the Alexandria database"}, "ground_state": {"method": "r²SCAN", "program": "dft", "energy_above_hull_meV_per_atom": 55, "magnetic_order": "none"}, "notes_on_the_results": {"notes": ["Every transition is moved up by 1.14 eV, which makes the least direct gap 3.56 eV, as in HSE06. The band gap in HSE06 is 3.41 eV, and without phonons nothing is absorbed between the two.", "The transition across r²SCAN's least direct gap, at Γ, is forbidden or nearly so: its Kane energy 2|p|²/m is under 0.01 eV. The first transition at that point whose mean Kane energy is 1 eV or more lies 0.91 eV higher.", "Direct absorption that is under 1 per μm, but can still matter in a thick piece, begins at the least direct gap of 3.56 eV.", "Some polarisation reaches 1 per μm at 3.66 eV, and at 4.46 eV all of them do, a spread of 0.79 eV. By axis, it is first reached at 4.46 eV across c and 3.66 eV along c.", "Up to 11 eV, the mean ε₂, smoothed by 0.1 eV, has peaks of 2.3 at 5.7 eV and 5.7 at 10.1 eV."]}, "run_times": {"this_property": ["HSE06 single point with band energies (18 atoms, 48 k-points, bands at 2 k-points): 36 s on 16 vCPUs (Intel Xeon).", "r²SCAN single point with independent-particle optics (18 atoms, 75 k-points, 147 bands, k·p interpolation between the k-points): 2.4 min on 4 vCPUs (Intel Xeon).", "r²SCAN single point with independent-particle optics (18 atoms, 75 k-points, 1 k-point for the optics, 36 empty bands): 24 s on 4 vCPUs (Intel Xeon).", "Together these used 21 vCPU-minutes."]}}